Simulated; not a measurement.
{"material": "monolayer MoS₂ on Mo(110)", "family": "contacts to monolayer semiconductors", "design": {"channel": "MoS2", "contact": "Mo", "face": null}, "system": "monolayer MoS₂ on Mo(110)", "channel": "MoS₂", "contact": "Mo", "contact_structure": "bcc", "contact_face": "(110)", "method": "One unstrained sheet on a slab of the contact, relaxed in r²SCAN+rVV10 by our DFT code, with 0.1 eV of Gaussian smearing, from a structure that the learned potential PET-MAD had chosen and relaxed. The free sheet's HSE06 band edges, with spin–orbit shifts from r²SCAN in VASP, are placed by the electrostatic potential at the sheet's innermost atoms. The values are the cells' weighted mean.", "check_against_measurements": {"summary": "Against published spectra of 18 monolayers on clean conductors (such as those of Bruix et al.), hole barriers were 0.20 eV off (root mean square, and 0.64 at worst), and the change from one channel to another 0.13 eV off, while three monolayer transistors' electron barriers (Xing et al. and Liu et al.) were 0.16 to 0.63 eV under the calculated ones. The change from one contact to another is much less sure: in those spectra it was 0.23 eV off, no better than predicting no change (0.20), and in devices, mostly of thicker flakes that were calculated as one sheet, it was 0.34 eV off against 0.42, a gain that rests on one laboratory's series, with only 5 of 14 large calculated changes measured at half their size or more. One more measured contact gave no result, as its relaxation didn't settle. A later comparison, with one spectrum each of MoSSe, WSSe, PtTe₂, phosphorene, arsenene and PbI₂ (such as that of Sakano et al.), was worse: their hole barriers were 0.38 eV off (0.73 for phosphorene), and a change of channel 0.41 eV, against 0.73 for predicting none. Beyond those, only the dichalcogenides of Mo and W, PtSe₂, InSe and GaSe were compared. The other properties, the metallic compounds and most of the other contacts weren't.", "properties": {"electron barrier": {"bar": "missed, with an error of 0.23 eV in a change of contact in spectra, against 0.20 for predicting no change, though it met the bar in devices and, over all the spectra, for a change of channel", "least_change_taken_as_resolved": "0.45 eV"}, "hole barrier": {"bar": "missed, with an error of 0.23 eV in a change of contact in spectra, against 0.20 for predicting no change, though it met the bar in devices and, over all the spectra, for a change of channel", "least_change_taken_as_resolved": "0.45 eV"}}, "failed": {"a barrier's change between two contacts, against spectra": "an error in a change of 0.23 eV, against a bar of 0.40 and 0.20 for predicting no change, though it beat that against devices"}}, "limits": "This is an ideal, clean and static contact to an undoped sheet, unlike a metal that is evaporated straight onto one. The free sheet's edges are moved rigidly, which leaves out the contact's screening of the gap and the mixing of their states. Barriers read from transistors can be far lower. Only pure Fe, Co and Ni have spin, and no charge density wave is looked for. The sheet can shift one thin slab's work function by up to about 0.3 eV.", "caution": "Some of these results are doubtful; see the notes after them.", "definitions": "The electron barrier is the sheet's conduction edge less the Fermi level, and the hole barrier the Fermi level less its valence edge. The spacing is between the two facing planes of atoms. The work of separation parts the two without letting either relax.", "free_sheet": {"structure": "2H", "lattice_A": [3.172, 3.172], "ionisation_energy_eV": 6.305, "electron_affinity_eV": 4.228}, "values": {"electron_barrier_eV": 0.715, "hole_barrier_eV": 1.362, "work_function_of_slab_underside_eV": 4.7, "vacuum_level_change_on_adding_sheet_eV": 0.171, "rigid_work_of_separation_J_per_m2": 1.869, "spacing_between_outer_planes_A": 2.345}, "cells": [{"contact_thickness": "4 planes", "contact_strains": [0.0091, -0.0113], "area_A2": 69.72, "weight": 0.5, "values": {"electron_barrier_eV": 0.722, "hole_barrier_eV": 1.356, "work_function_of_slab_underside_eV": 4.693, "vacuum_level_change_on_adding_sheet_eV": 0.184, "rigid_work_of_separation_J_per_m2": 1.88, "spacing_between_outer_planes_A": 2.346}, "largest_force_eV_per_A": 0.019, "structure_from_learned_potential": {"cell_A": [[3.172, 0.0, 0.0], [0.0, 21.978, 0.0], [0.0, 0.0, 26.164]], "symbols": ["Mo", "S", "S", "Mo", "S", "S", "Mo", "S", "S", "Mo", "S", "S", "Mo", "S", "S", "Mo", "S", "S", "Mo", "S", "S", "Mo", "S", "S", "Mo", "Mo", "Mo", "Mo", "Mo", "Mo", "Mo", "Mo", "Mo", "Mo", "Mo", "Mo", "Mo", "Mo", "Mo", "Mo", "Mo", "Mo", "Mo", "Mo", "Mo", "Mo", "Mo", "Mo", "Mo", "Mo", "Mo", "Mo", "Mo", "Mo", "Mo", "Mo", "Mo", "Mo", "Mo", "Mo", "Mo", "Mo", "Mo", "Mo"], "positions_A": [[2.219, 14.046, 17.599], [2.261, 15.936, 19.081], [2.235, 15.836, 15.93], [3.864, 16.818, 17.496], [3.956, 18.658, 19.024], [3.938, 18.657, 15.804], [2.4, 19.562, 17.471], [2.493, 21.343, 19.098], [2.506, 21.46, 15.938], [4.104, 22.313, 17.577], [4.12, 24.125, 19.164], [4.145, 24.142, 15.999], [2.536, 25.032, 17.597], [2.495, 26.923, 19.079], [2.522, 26.823, 15.93], [4.064, 27.805, 17.495], [3.973, 29.645, 19.024], [3.994, 29.643, 15.806], [2.354, 30.549, 17.47], [2.264, 32.332, 19.098], [2.251, 32.448, 15.939], [3.825, 33.302, 17.578], [3.81, 35.115, 19.164], [3.783, 35.132, 16.001], [1.359, 2.202, 13.612], [-0.198, -0.003, 13.595], [1.501, 6.589, 13.567], [-0.187, 4.406, 13.589], [1.784, 10.988, 13.596], [0.097, 8.796, 13.576], [1.773, 15.395, 13.589], [0.226, 13.192, 13.614], [1.49, 19.784, 13.575], [0.084, 17.577, 13.568], [0.0, 2.198, 11.408], [1.586, 0.0, 11.408], [0.0, 6.594, 11.408], [1.586, 4.396, 11.408], [0.0, 10.989, 11.408], [1.586, 8.791, 11.408], [0.0, 15.385, 11.408], [1.586, 13.187, 11.408], [0.0, 19.78, 11.408], [1.586, 17.583, 11.408], [1.586, 2.198, 9.144], [3.172, 0.0, 9.144], [1.586, 6.594, 9.144], [3.172, 4.396, 9.144], [1.586, 10.989, 9.144], [3.172, 8.791, 9.144], [1.586, 15.385, 9.144], [0.0, 13.187, 9.144], [1.586, 19.78, 9.144], [0.0, 17.583, 9.144], [0.0, 2.198, 7.0], [1.586, 0.0, 7.0], [0.0, 6.594, 7.0], [1.586, 4.396, 7.0], [0.0, 10.989, 7.0], [1.586, 8.791, 7.0], [0.0, 15.385, 7.0], [1.586, 13.187, 7.0], [0.0, 19.78, 7.0], [1.586, 17.583, 7.0]]}, "structure_after_dft": {"cell_A": [[3.172, 0.0, 0.0], [0.0, 21.978, 0.0], [0.0, 0.0, 26.164]], "symbols": ["Mo", "S", "S", "Mo", "S", "S", "Mo", "S", "S", "Mo", "S", "S", "Mo", "S", "S", "Mo", "S", "S", "Mo", "S", "S", "Mo", "S", "S", "Mo", "Mo", "Mo", "Mo", "Mo", "Mo", "Mo", "Mo", "Mo", "Mo", "Mo", "Mo", "Mo", "Mo", "Mo", "Mo", "Mo", "Mo", "Mo", "Mo", "Mo", "Mo", "Mo", "Mo", "Mo", "Mo", "Mo", "Mo", "Mo", "Mo", "Mo", "Mo", "Mo", "Mo", "Mo", "Mo", "Mo", "Mo", "Mo", "Mo"], "positions_A": [[2.242, 14.048, 17.596], [2.274, 15.933, 19.066], [2.24, 15.841, 15.934], [3.871, 16.814, 17.488], [3.959, 18.649, 19.011], [3.923, 18.674, 15.818], [2.397, 19.568, 17.471], [2.476, 21.34, 19.098], [2.484, 21.456, 15.949], [4.082, 22.304, 17.583], [4.096, 24.125, 19.153], [4.11, 24.135, 16.012], [2.514, 25.037, 17.596], [2.482, 26.922, 19.065], [2.517, 26.83, 15.934], [4.058, 27.804, 17.487], [3.969, 29.638, 19.011], [4.005, 29.664, 15.818], [2.359, 30.557, 17.471], [2.281, 32.329, 19.099], [2.272, 32.444, 15.95], [3.846, 33.293, 17.583], [3.833, 35.114, 19.154], [3.818, 35.124, 16.012], [1.402, 2.211, 13.602], [-0.181, 0.007, 13.601], [1.536, 6.6, 13.562], [-0.144, 4.412, 13.587], [1.766, 10.996, 13.601], [0.117, 8.798, 13.562], [1.729, 15.401, 13.587], [0.184, 13.201, 13.602], [1.469, 19.787, 13.561], [0.05, 17.589, 13.563], [0.0, 2.198, 11.398], [1.586, 0.0, 11.398], [0.0, 6.594, 11.398], [1.586, 4.396, 11.398], [0.0, 10.989, 11.398], [1.586, 8.791, 11.398], [0.0, 15.385, 11.398], [1.586, 13.187, 11.398], [0.0, 19.78, 11.398], [1.586, 17.583, 11.398], [1.586, 2.198, 9.154], [3.172, 0.0, 9.154], [1.586, 6.594, 9.154], [3.172, 4.396, 9.154], [1.586, 10.989, 9.154], [3.172, 8.791, 9.154], [1.586, 15.385, 9.154], [0.0, 13.187, 9.154], [1.586, 19.78, 9.154], [0.0, 17.583, 9.154], [0.0, 2.198, 7.023], [1.586, 0.0, 7.023], [0.0, 6.594, 7.023], [1.586, 4.396, 7.023], [0.0, 10.989, 7.023], [1.586, 8.791, 7.023], [0.0, 15.385, 7.023], [1.586, 13.187, 7.023], [0.0, 19.78, 7.023], [1.586, 17.583, 7.023]]}}, {"contact_thickness": "5 planes", "contact_strains": [0.0091, -0.0113], "area_A2": 69.72, "weight": 0.5, "values": {"electron_barrier_eV": 0.709, "hole_barrier_eV": 1.369, "work_function_of_slab_underside_eV": 4.708, "vacuum_level_change_on_adding_sheet_eV": 0.158, "rigid_work_of_separation_J_per_m2": 1.858, "spacing_between_outer_planes_A": 2.345}, "largest_force_eV_per_A": 0.035, "structure_from_learned_potential": {"cell_A": [[3.172, 0.0, 0.0], [0.0, 21.978, 0.0], [0.0, 0.0, 28.409]], "symbols": ["Mo", "S", "S", "Mo", "S", "S", "Mo", "S", "S", "Mo", "S", "S", "Mo", "S", "S", "Mo", "S", "S", "Mo", "S", "S", "Mo", "S", "S", "Mo", "Mo", "Mo", "Mo", "Mo", "Mo", "Mo", "Mo", "Mo", "Mo", "Mo", "Mo", "Mo", "Mo", "Mo", "Mo", "Mo", "Mo", "Mo", "Mo", "Mo", "Mo", "Mo", "Mo", "Mo", "Mo", "Mo", "Mo", "Mo", "Mo", "Mo", "Mo", "Mo", "Mo", "Mo", "Mo", "Mo", "Mo", "Mo", "Mo", "Mo", "Mo", "Mo", "Mo", "Mo", "Mo", "Mo", "Mo", "Mo", "Mo"], "positions_A": [[2.22, 14.045, 19.843], [2.262, 15.935, 21.326], [2.236, 15.836, 18.175], [3.865, 16.816, 19.742], [3.958, 18.657, 21.27], [3.939, 18.656, 18.051], [2.402, 19.561, 19.717], [2.494, 21.343, 21.343], [2.507, 21.459, 18.183], [4.105, 22.312, 19.823], [4.12, 24.124, 21.409], [4.145, 24.141, 18.244], [2.536, 25.031, 19.842], [2.496, 26.921, 21.325], [2.523, 26.822, 18.177], [4.065, 27.804, 19.741], [3.973, 29.644, 21.27], [3.994, 29.642, 18.053], [2.355, 30.549, 19.716], [2.265, 32.332, 21.343], [2.252, 32.447, 18.184], [3.825, 33.301, 19.823], [3.81, 35.114, 21.408], [3.784, 35.131, 18.246], [1.358, 2.201, 15.858], [-0.199, -0.003, 15.84], [1.5, 6.589, 15.812], [-0.188, 4.406, 15.835], [1.785, 10.988, 15.841], [0.097, 8.796, 15.821], [1.775, 15.396, 15.834], [0.228, 13.192, 15.859], [1.49, 19.784, 15.82], [0.085, 17.578, 15.813], [0.0, 2.198, 13.652], [1.586, 0.0, 13.652], [0.0, 6.594, 13.652], [1.586, 4.396, 13.652], [0.0, 10.989, 13.652], [1.586, 8.791, 13.652], [0.0, 15.385, 13.652], [1.586, 13.187, 13.652], [0.0, 19.78, 13.652], [1.586, 17.583, 13.652], [1.586, 2.198, 11.392], [3.172, 0.0, 11.392], [1.586, 6.594, 11.392], [3.172, 4.396, 11.392], [1.586, 10.989, 11.392], [3.172, 8.791, 11.392], [1.586, 15.385, 11.392], [0.0, 13.187, 11.392], [1.586, 19.78, 11.392], [0.0, 17.583, 11.392], [0.0, 2.198, 9.146], [1.586, 0.0, 9.146], [0.0, 6.594, 9.146], [1.586, 4.396, 9.146], [0.0, 10.989, 9.146], [1.586, 8.791, 9.146], [0.0, 15.385, 9.146], [1.586, 13.187, 9.146], [0.0, 19.78, 9.146], [1.586, 17.583, 9.146], [1.586, 2.198, 7.0], [3.172, 0.0, 7.0], [1.586, 6.594, 7.0], [3.172, 4.396, 7.0], [1.586, 10.989, 7.0], [3.172, 8.791, 7.0], [1.586, 15.385, 7.0], [3.172, 13.187, 7.0], [1.586, 19.78, 7.0], [3.172, 17.583, 7.0]]}, "structure_after_dft": {"cell_A": [[3.172, 0.0, 0.0], [0.0, 21.978, 0.0], [0.0, 0.0, 28.409]], "symbols": ["Mo", "S", "S", "Mo", "S", "S", "Mo", "S", "S", "Mo", "S", "S", "Mo", "S", "S", "Mo", "S", "S", "Mo", "S", "S", "Mo", "S", "S", "Mo", "Mo", "Mo", "Mo", "Mo", "Mo", "Mo", "Mo", "Mo", "Mo", "Mo", "Mo", "Mo", "Mo", "Mo", "Mo", "Mo", "Mo", "Mo", "Mo", "Mo", "Mo", "Mo", "Mo", "Mo", "Mo", "Mo", "Mo", "Mo", "Mo", "Mo", "Mo", "Mo", "Mo", "Mo", "Mo", "Mo", "Mo", "Mo", "Mo", "Mo", "Mo", "Mo", "Mo", "Mo", "Mo", "Mo", "Mo", "Mo", "Mo"], "positions_A": [[2.239, 14.056, 19.83], [2.269, 15.938, 21.304], [2.233, 15.848, 18.172], [3.865, 16.816, 19.727], [3.957, 18.654, 21.246], [3.92, 18.677, 18.052], [2.395, 19.572, 19.705], [2.476, 21.345, 21.333], [2.488, 21.457, 18.184], [4.083, 22.309, 19.817], [4.099, 24.131, 21.387], [4.116, 24.138, 18.246], [2.518, 25.044, 19.829], [2.488, 26.926, 21.303], [2.524, 26.837, 18.172], [4.065, 27.806, 19.727], [3.973, 29.643, 21.246], [4.009, 29.666, 18.052], [2.362, 30.561, 19.706], [2.281, 32.334, 21.333], [2.27, 32.446, 18.184], [3.846, 33.298, 19.817], [3.83, 35.121, 21.387], [3.813, 35.127, 18.246], [1.404, 2.21, 15.832], [-0.178, 0.004, 15.836], [1.524, 6.598, 15.803], [-0.149, 4.407, 15.822], [1.764, 10.993, 15.836], [0.108, 8.798, 15.798], [1.734, 15.396, 15.822], [0.181, 13.199, 15.832], [1.478, 19.786, 15.798], [0.061, 17.587, 15.804], [0.0, 2.198, 13.642], [1.586, 0.0, 13.642], [0.0, 6.594, 13.642], [1.586, 4.396, 13.642], [0.0, 10.989, 13.642], [1.586, 8.791, 13.642], [0.0, 15.385, 13.642], [1.586, 13.187, 13.642], [0.0, 19.78, 13.642], [1.586, 17.583, 13.642], [1.586, 2.198, 11.404], [3.172, 0.0, 11.404], [1.586, 6.594, 11.404], [3.172, 4.396, 11.404], [1.586, 10.989, 11.404], [3.172, 8.791, 11.404], [1.586, 15.385, 11.404], [0.0, 13.187, 11.404], [1.586, 19.78, 11.404], [0.0, 17.583, 11.404], [0.0, 2.198, 9.164], [1.586, 0.0, 9.164], [0.0, 6.594, 9.164], [1.586, 4.396, 9.164], [0.0, 10.989, 9.164], [1.586, 8.791, 9.164], [0.0, 15.385, 9.164], [1.586, 13.187, 9.164], [0.0, 19.78, 9.164], [1.586, 17.583, 9.164], [1.586, 2.198, 7.038], [3.172, 0.0, 7.038], [1.586, 6.594, 7.038], [3.172, 4.396, 7.038], [1.586, 10.989, 7.038], [3.172, 8.791, 7.038], [1.586, 15.385, 7.038], [3.172, 13.187, 7.038], [1.586, 19.78, 7.038], [3.172, 17.583, 7.038]]}}], "notes_on_the_results": {"notes": ["the sheet is chemically bound, by over 1 J/m², so mixed states may lie in its gap, and the barriers only say where the free sheet's edges would lie"]}, "run_times": ["starting structure from the learned potential PET-MAD, 2 runs (64 to 74 atoms): 43 to 48 s each on 16 vCPUs (AMD EPYC).", "r²SCAN+rVV10 relaxation in our DFT code, 2 runs (64 to 74 atoms): 520 to 705 s each on 16 vCPUs (AMD EPYC).", "r²SCAN+rVV10 single point in our DFT code (64 atoms): 211 s on 16 vCPUs (Intel Xeon).", "r²SCAN+rVV10 single points on the whole and its two parts in our DFT code, 2 runs (64 to 74 atoms): 612 to 685 s each on 16 vCPUs (Intel Xeon).", "r²SCAN+rVV10 single point in our DFT code (74 atoms): 207 s on 60 vCPUs (AMD EPYC)."]}